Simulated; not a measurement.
{"formula": "AgIO3", "space_group": "Pbca", "property": "relaxed structure and ground state", "method": {"name": "r²SCAN0", "program": "dft", "in_general": "The crystal is relaxed with density functional theory in a plane-wave PAW code, using r²SCAN0, a hybrid of r²SCAN with a quarter of exact exchange, with spin. DFT starts from a learned potential's guess (PET-MAD or PET-OMat) where that lies near the starting structure, and from the starting structure too where the guess goes far. A few collinear magnetic orders are tried wherever a moment survives, and the relaxation keeps the starting symmetry unless such an order lowers it. All this is at 0 K, for perfectly ordered crystals, without zero-point energy, spin–orbit coupling, a Hubbard U or long-range dispersion forces. Here r²SCAN relaxes each crystal first and searches its magnetic orders. r²SCAN0 then relaxes it again on a coarser k-mesh, and its energy is corrected to the usual mesh by the change that r²SCAN shows between the two. In HSE06, where we tested it, that leaves an error of about 2 meV per atom in an insulator, and up to 20 in a metal. Where both functionals give a crystal no moments and a gap of over 0.15 eV, and r²SCAN shows that the coarser mesh displaces its structure, that is corrected in the same way."}, "values": {"volume_Å3_per_atom": 15.66, "density_g_per_cm3": 6.0, "formation_energy_eV_per_atom": -0.262, "band_gap_eV": 5.09, "least_direct_gap_eV": 5.17, "magnetic_order": "none"}, "structure": {"cell": {"a": 5.581, "b": 7.451, "c": 15.058}, "sites": [["Ag", "8c", 0.2368, 0.1515, 0.209], ["I", "8c", 0.2165, 0.5977, 0.9168], ["O", "8c", 0.007, 0.576, 0.089], ["O", "8c", 0.021, 0.7109, 0.4123], ["O", "8c", 0.1824, 0.0975, 0.8033]], "relaxed_in": "r²SCAN0", "starting_structure": "a calculated one from the Materials Project", "before_relaxation": {"space_group": "Pca2_1", "cell": {"a": 15.531, "b": 7.364, "c": 5.798}, "sites": [["Ag", "4a", 0.2039, 0.096, 0], ["Ag", "4a", 0.2084, 0.6339, 0.0308], ["I", "4a", 0.0837, 0.8596, 0.5249], ["I", "4a", 0.0894, 0.3648, 0.4359], ["O", "4a", 0.0824, 0.1827, 0.216], ["O", "4a", 0.0825, 0.5629, 0.2411], ["O", "4a", 0.0895, 0.0592, 0.7165], ["O", "4a", 0.0985, 0.6749, 0.7354], ["O", "4a", 0.1958, 0.867, 0.4099], ["O", "4a", 0.2065, 0.3626, 0.4809]]}}, "notes_on_the_results": {"notes": ["Relaxed AgIO₃: space group Pbca, 40 atoms in the primitive cell, 15.66 Å³ per atom, 6.00 g/cm³", "The crystal began in space group Pca2_1 with 40 atoms in the primitive cell, and ended within 0.03 Å of this higher symmetry.", "Neighbours: Ag has 5 O (3 at 2.37, 1 at 2.38 and 1 at 2.99 Å) and 2 Ag at 3.05 Å [1 more O at 3.12 Å]. I has 3 O at 1.80 Å [IO₃ trigonal pyramid]. O1 has 1 I at 1.80 Å and 1 Ag at 2.37 Å (I–O–Ag 129°). O2 has 1 I at 1.80 Å and 1 Ag at 2.37 Å (I–O–Ag 123°). O3 has 1 I at 1.80 Å and 3 Ag (1 at 2.37, 1 at 2.38 and 1 at 2.99 Å).", "The strongest bonds, judged by their lengths, form layers, and the shortest contact between those is I–O at 2.85 Å.", "DFT ends in this structure both from the starting structure and from a learned potential's guess. Those two relaxations were in r²SCAN, from whose result r²SCAN0 went on.", "Formation energy: −0.262 eV per atom, from fcc Ag (space group Fm-3m), solid I₂ (space group Cmce) and O₂ molecules.", "Magnetism: no moments.", "r²SCAN had relaxed the crystal to 15.67 Å³ per atom.", "The first relaxation, in r²SCAN, raised the starting structure's symmetry, so r²SCAN0 began with the higher symmetry.", "Band gap (r²SCAN0): 5.09 eV, indirect, from a point near k = (0, 0.33, 0) to Γ. At their nearest, the two edges' k-points lie 0.28 Å⁻¹ apart. The least direct gap is 5.17 eV, at Γ. On this structure r²SCAN's gap is 2.90 eV, and its least direct gap is 2.93 eV. Here k is in the reciprocal axes of the conventional cell."]}, "run_times": {"this_calculation": ["The learned potential PET-MAD, first guess at the structure, which DFT may not use (40 atoms): 17 s on 4 vCPUs (AMD EPYC).", "r²SCAN single point, 3 runs (40 atoms): from 19 s (18 k-points, spin-polarised) to 28 s (64 k-points) on 16 vCPUs (AMD EPYC), summing to 69 s.", "r²SCAN single point (40 atoms, 8 k-points): 15 s on 4 vCPUs (AMD EPYC).", "r²SCAN relaxation, 5 runs (40 atoms): from 16 s (12 k-points, 5 steps) to 38 s (18 k-points, 10 steps) on 16 vCPUs (AMD EPYC), summing to 1.9 min.", "r²SCAN0 relaxation (40 atoms, 8 k-points, 7 steps): 3.0 min on 16 vCPUs (AMD EPYC).", "r²SCAN single point with band energies, 2 runs (40 atoms, 18 k-points): 50 s (bands at 36 k-points) and 55 s (bands at 11 k-points) on 16 vCPUs (Intel Xeon).", "r²SCAN0 single point with band energies (40 atoms, 18 k-points, bands at 1 k-point): 67 s on 32 vCPUs (AMD EPYC).", "Together these used 2.7 vCPU-hours."]}}